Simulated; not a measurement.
{"formula": "BaAl2O4", "space_group": "P6_322", "property": "spin–orbit splittings at the band edges", "method": {"name": "r²SCAN with spin–orbit coupling", "program": "dft", "known_error": "In our tests on 11 semiconductors with no atom heavier than tellurium, r²SCAN's split-off energies were typically 5% under the measured ones (in Carrier and Wei, arXiv:cond-mat/0403409), while its gaps are usually too narrow, and its spin splittings have had only one test against measurement (Sakano et al., arXiv:1205.3005)."}, "notes": ["The bands, and so the gap, were made self-consistent with spin–orbit coupling, with no atom moved.", "The remaining notes are on the crystal's structure and ground state.", "The gap in r²SCAN is typically 20 to 30% too narrow, by our tests."], "structure": {"cell": {"a": 5.204, "c": 8.895}, "sites": [["Ba", "2b", 0, 0, 0.25], ["Al", "4f", "1/3", "2/3", 0.0541], ["O", "2c", "1/3", "2/3", 0.25], ["O", "6g", 0.6464, 0, 0]], "relaxed_in": "r²SCAN", "starting_structure": "a calculated one from the Materials Project"}, "values": {"r²SCAN_gap_without_the_coupling_eV": 4.54, "r²SCAN_gap_with_the_coupling_eV": 4.54, "valence_top_at": "K", "conduction_bottom_at": "Γ", "valence_spin_splitting_meV": 0, "conduction_spin_splitting_meV": 0, "conduction_spin_splitting_coefficient_α_eV_Å": "under 0.05"}, "measured": ["Measured on BaAl2O4 (P63): band gap 5.8 eV (approximate).", "Measured on BaAl2O4 (P63): optical gap 6.5 eV (roughly, at 10 K, by ultraviolet excitation spectroscopy, on a powder)."], "ground_state": {"method": "r²SCAN", "program": "dft", "energy_above_hull_meV_per_atom": 0, "magnetic_order": "none"}, "notes_on_the_results": {"notes": ["Without the coupling, neither edge is a threefold level that lies clear of the other bands, so no split-off energy is given.", "Spins at the valence edge: the band's two branches lie within 1 meV of each other. The edge is a valley away from the k-points at which time reversal makes them meet, so it has no linear coefficient.", "Spins at the conduction edge: the band's two branches lie within 1 meV of each other. Near Γ they have no splitting that is linear in k, or one with a coefficient under 0.05 eV Å.", "The remaining notes are on the crystal's structure and ground state.", "The crystal's relaxation began in space group C2 with 14 atoms in the primitive cell, and ended within 0.03 Å of the higher symmetry of space group P6_322."]}, "run_times": {"this_property": ["r²SCAN+SOC single point with band energies (14 atoms, 50 k-points, with a search for the band edges over many further k-points): 41 s on 16 vCPUs (AMD EPYC)."]}}